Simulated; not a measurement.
{"formula": "Sm2SnS5", "space_group": "Pbam", "property": "Bader charges", "method": {"name": "r²SCAN, with Bader's analysis of the density", "program": "our DFT code", "known_error": "In our tests on ten compounds of lanthanides with 4f in the core, our DFT code's charge on the lanthanide was 0.03 to 0.08 e higher than VASP's, and no other element's differed by more."}, "notes": ["Sites are numbered by element in the order of the structure's list, and are given only where an element's atoms differ by 0.05 e or more.", "A Bader charge is not an oxidation state: in a salt it's usually smaller, and in an alloy it also counts how the atoms share the space.", "Our own script averages the atoms' charges, and gives any maximum of the density on a bond between two like atoms of a non-metal or metalloid to those atoms.", "The values leave out spin–orbit coupling.", "The remaining notes are on the crystal's structure and ground state.", "Sm is calculated as trivalent, with its 4f electrons held in the core, so their moment and levels are left out. Its PAW file is pslibrary's, regenerated with an added f projector that was set by agreement with VASP.", "Sm's empty 4f level may really lie below the conduction band, and narrow the gap.", "The ground state's values with spin–orbit coupling are our DFT code's without it, plus the changes that VASP finds in r²SCAN, since our DFT code can't add it with our PAW files that hold 4f electrons in the core."], "caution": "The crystal's structure or ground state is in some doubt; see the notes after the results.", "values": {"mean_charges_e": {"Sm": 1.96, "Sn": 1.7, "S": -1.12}, "charges_of_unlike_sites_e": {"S1": -1.24, "S2": -1.01, "S3": -1.17}, "mean_basin_volumes_Å3": {"Sm": 17.2, "Sn": 14.8, "S": 24.7}}, "structure": {"cell": {"a": 7.835, "b": 11.414, "c": 3.867}, "sites": [["Sm", "4g", 0.0356, 0.327, 0], ["Sn", "2b", 0, 0, 0.5], ["S", "2d", 0, 0.5, 0.5], ["S", "4g", 0.1711, 0.0912, 0], ["S", "4h", 0.1709, 0.8057, 0.5]], "relaxed_in": "r²SCAN", "starting_structure": "a calculated one from the Materials Project"}, "ground_state": {"method": "r²SCAN", "program": "our DFT code", "energy_above_hull_meV_per_atom": 0, "magnetic_order_without_4f_moments": "none"}, "notes_on_the_results": {"notes": ["The remaining notes are on the crystal's structure and ground state.", "The ground state's band edges weren't searched for again with spin–orbit coupling, so its gap with that may be too wide.", "In r²SCAN, a gap as narrow as this crystal's is often half the real one, or less."]}, "run_times": {"this_property": ["Our DFT code, r²SCAN single point with Bader charges (16 atoms, 120 k-points): 30 s on 4 vCPUs (AMD EPYC)."]}}